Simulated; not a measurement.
{"formula": "ZrZn2Si", "space_group": "P4/mmm", "property": "optical response and colour of a metal", "method": {"name": "r²SCAN", "program": "dft", "known_error": "In our tests on 21 metals, its reflectance near 633 nm missed the measured one by 4 percentage points in the median, but by 19 to 28 in copper, TiN and AuAl₂, and in an earlier test by 38 in VN."}, "notes": ["The spectrum is that of independent particles, without local fields or spin–orbit coupling. The free electrons' damping isn't calculated, but taken as 0.1 eV. The transitions between bands are smeared by 0.1 eV, and their lifetimes, which would smooth peaks and dips, are left out.", "A reflectance is a flat surface's at normal incidence, and the colour is that of its mirror reflection in daylight. They and ε are means over polarisations. The film is free-standing and has that mean ε, and the sunlight is AM1.5G. The sphere is far smaller than the wavelength, and a value for a range is a mean over photon energy.", "The lowest plasmon is taken as the first energy at which ε₁ rises through zero with an ε₂ under 2, or under 5 if that zero is sharp. The strongest peak of energy loss can lie far higher. Over 8 eV ε₁ often grazes zero, so the plasmon can be many eV wide, and another zero could have counted. Its energy hasn't been tested against measurement."], "values": {"unscreened_plasma_energy_of_free_electrons_eV": 5.98, "least_unscreened_plasma_energy_over_polarisations_eV": 5.35, "polarisation_of_plasmon_and_onset": "across c", "lowest_plasmon_eV": 16.17, "interband_onset_eV": null, "reflectance_percent": {"450 nm": 57, "550 nm": 51, "633 nm": 51, "650 nm": 50}, "permittivity_at_633_nm": {"ε1": 8.6, "ε2": 19}, "interband_ε2": {"0.5 eV": 23, "0.75 eV": 21, "1 eV": 16, "1.25 eV": 13, "1.5 eV": 11, "2 eV": 19, "3 eV": 21, "5 eV": 11}, "colour_CIELAB": {"L*": 77, "a*": 2, "b*": -5, "C*": 5}, "sunlight_absorbed_by_an_opaque_piece_percent": 43, "daylight_through_a_10_nm_film_percent": 22, "width_of_hyperbolic_range_eV": 0.0, "absorption_of_a_small_sphere_in_water_um2_per_um3": {"400 to 700 nm": 11, "700 to 1350 nm": 7.5}, "mean_interband_ε2_from_800_to_2500_nm": 16}, "structure": {"cell": {"a": 3.906, "c": 4.133}, "sites": [["Zr", "1a", 0, 0, 0], ["Zn", "2e", 0, 0.5, 0.5], ["Si", "1c", 0.5, 0.5, 0]], "relaxed_in": "r²SCAN", "starting_structure": "a calculated one from the Alexandria database"}, "ground_state": {"method": "r²SCAN", "program": "dft", "energy_above_hull_meV_per_atom": 81, "magnetic_order": "none"}, "notes_on_the_results": {"notes": ["The free electrons' plasma energy is 5.98 eV (6.3 across c and 5.4 along c). The plasmon is given for light polarised across c, where the crystal conducts best. That polarisation's ε₁ first rises through zero at 1.52 eV, but with an ε₂ of 14 that is too damped to count as a plasmon. The lowest zero that is sharp, or has little loss, is the plasmon at 16.17 eV.", "Up to 8 eV, the mean ε₂ of the transitions between bands has a local peak of 26 at 2.6 eV. For light polarised across c, the ε₂ of the transitions between bands is already over 1 at 0.3 eV, the lowest energy that is looked at, so no onset is given. A clear window, in which it stays under 1 just above the plasmon, is looked for only where the plasmon lies under 5 eV.", "At 633 nm, depending on the polarisation, it reflects 53% across c and 45% along c, a contrast of 8 points.", "Between 0.5 and 5 eV, a small sphere of it in water absorbs with its most prominent peak at 1.41 eV, where its cross-section for each volume is 10 μm² per μm³ and ε is −4.0 + 15i for the polarisation that absorbs most. By 5 eV that cross-section has risen further, to 47. The sphere's plasmon needs ε₁ near −3.5 and a small ε₂.", "From 3.96 eV to 5.32 eV, ε₁ is negative for one polarisation and positive for another, and that is the widest of several such stretches. But to count as hyperbolic it has to be larger in size than ε₂ in both, and no such range is 0.05 eV wide. Within that stretch it comes nearest at 4.32 eV, where ε is 1.6 + 10i across c and −4.6 + 11i along c."]}, "run_times": {"this_property": ["r²SCAN single point with independent-particle optics (4 atoms, 896 k-points, 448-point k-mesh for the optics, 46 bands, k·p interpolation between the k-points): 26 s on 4 vCPUs (Intel Xeon)."]}}